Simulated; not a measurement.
{"formula": "BaPtF6", "space_group": "R-3m", "property": "spin–orbit splittings at the band edges", "method": {"name": "r²SCAN with spin–orbit coupling", "program": "dft", "known_error": "In our tests on 11 semiconductors with no atom heavier than tellurium, r²SCAN's split-off energies were typically 5% under the measured ones (in Carrier and Wei, arXiv:cond-mat/0403409), while its gaps are usually too narrow, and its spin splittings have had only one test against measurement (Sakano et al., arXiv:1205.3005)."}, "notes": ["The bands, and so the gap, were made self-consistent with spin–orbit coupling, with no atom moved.", "The crystal has an inversion, which with time reversal keeps every level twofold, so no band's spins are split.", "Coordinates of k are in the reciprocal axes of the conventional cell.", "The remaining notes are on the crystal's structure and ground state.", "In our tests on compounds of Rh, Ir, Pd, Pt or Au with oxygen or a halogen, the gap in r²SCAN was typically 30 to 50% narrower than HSE06's, which may itself be too wide.", "With spin–orbit coupling a gap in r²SCAN is usually too narrow, so it needn't be nearer the real one than the gap without."], "caution": "Some of these results are doubtful; see the notes after them.", "structure": {"cell": {"a": 7.488, "c": 7.263}, "sites": [["Ba", "3a", 0, 0, 0], ["Pt", "3b", 0, 0, 0.5], ["F", "18h", 0.117, 0.883, 0.6671]], "relaxed_in": "r²SCAN", "starting_structure": "a calculated one from the Open Quantum Materials Database"}, "values": {"r²SCAN_gap_without_the_coupling_eV": 3.11, "r²SCAN_gap_with_the_coupling_eV": 2.86, "valence_top_at": "zone-boundary point k = (0, 1, 0.5)", "conduction_bottom_at": "Γ", "valence_spin_splitting_meV": 0, "valence_spin_splitting_coefficient_α_eV_Å": 0, "conduction_spin_splitting_meV": 0, "conduction_spin_splitting_coefficient_α_eV_Å": 0}, "ground_state": {"method": "r²SCAN", "program": "dft", "energy_above_hull_meV_per_atom": 5, "magnetic_order": "none"}, "notes_on_the_results": {"notes": ["Without the coupling, the valence edge at the zone-boundary point k = (0.5, 0.5, 0) has three levels within 476 meV. With it, the second pair of levels there lies 610 meV lower than the first, and the third 918 meV lower. The closest fit to one threefold level has a split-off energy of 683 meV, with the reverse of the coupling's sign in p orbitals. That doesn't count as a value, since levels so far apart may be unrelated, and fit by chance.", "Without the coupling, the conduction edge isn't a threefold level that lies clear of the other bands, so it gets no split-off energy.", "The remaining notes are on the crystal's structure and ground state.", "The crystal lies 5 meV per atom above another structure of this formula, one from OQMD in space group R-3."]}, "run_times": {"this_property": ["r²SCAN+SOC single point with band energies (8 atoms, 100 k-points, with a search for the band edges over many further k-points): 12 s on 16 vCPUs (AMD EPYC)."]}}